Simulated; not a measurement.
{"material": "Sr(001) on B-ended ZrB₂(0001) (aluminium diboride structure)", "family": "metal films on borides", "design": {"metal": "Sr(001)", "substrate": "ZrB2(0001):B"}, "interface": "Sr(001) on B-ended ZrB₂(0001) (aluminium diboride structure)", "metal_structure": "fcc", "model": "A clean film on a clean face, at 0 K. It is strained to a common cell with at least six of its atoms to a layer, and never to a smaller one or a multiple of that, even where the two lattices match, so it usually meets the face at many different sites. The work of adhesion is the work to part them, or twice the metal's surface energy if that is less. The contact angle follows from it by the Young–Dupré equation.", "method": "r²SCAN+rVV10 with PAW at 450 eV, in the DFT code. The learned potential PET-MAD searched for the face's reconstruction and the film's placing, and DFT relaxed the lowest that it found, with the ceramic's lower half held and the film's outer layers rigid. There is no dipole correction. Each material's crystal and surface energy, and an insulator's band edges, were calculated once beforehand, and aren't among this design's timed runs.", "check_against_measurements": {"summary": "The work of adhesion was compared with published wetting, mostly read at second hand (Samsonov 1973, Passerone 2006 and 2007, and others). Nearly all is of liquid drops, whose works were divided by 0.78, the median ratio of the liquids' measured tensions to the calculated surface energies. On 18 pairs, changes were 1.21 J/m² off, against 1.36 for predicting none. All 18 were calculated to wet fully, though 13 were measured at over 90°, perhaps on oxidised faces. Each value is then twice the metal's surface energy, whatever the substrate. With one disputed pair, Cu on TiB₂, the method is no better than predicting no change. The height is unchecked. Those pairs are all on TiB₂, ZrB₂ and HfB₂, so the other borides are unchecked, as are films of Sb, Bi and compounds.", "properties": {"work of adhesion": {"bar": "missed, with an error in a change of 1.21 J/m² where at most 0.45 was allowed, and 55% of signs right where 80% were needed", "least_change_taken_as_resolved": "1.3 J/m²"}}}, "known_limit": "The work to part is the strained film's, while the metal's surface energy is the unstrained one. The contact angle, the cap on the work of adhesion and any interface energy therefore mix the two, and may be biased where the strain changes the film's area by over 5%, as it does in this cell. The size of that bias wasn't calculated.", "caution": "Some of these results are doubtful; see the notes after them.", "work_of_adhesion_J_per_m2": 0.84, "work_to_part_J_per_m2": 3.16, "work_to_part_before_sides_relax_J_per_m2": 3.41, "work_to_part_by_PET_MAD_J_per_m2": 2.45, "given_back_as_sides_relax_J_per_m2": {"film": 0.17, "ceramic": 0.08}, "contact_angle_degrees": 0, "metal_surface_energy_J_per_m2": 0.42, "ceramic_surface_energy_mean_of_both_faces_J_per_m2": 4.35, "first_layer_above_highest_ceramic_atom_angstrom": 2.18, "first_layer_to_nearest_ceramic_atom": {"Sr–B": {"least_angstrom": 2.55, "mean_angstrom": 2.66, "film_atoms": 6, "film_atoms_near_the_least": 6, "near_means_within_angstrom": 0.35}, "Sr–Zr": {"least_angstrom": 3.96, "mean_angstrom": 4.08, "film_atoms": 6, "film_atoms_near_the_least": 5, "near_means_within_angstrom": 0.35}}, "in_the_top_angstrom_of_a_cell_of_the_bare_face": "2 B", "area_angstrom2": 104.0, "film_principal_strains": [0.0046, -0.0619], "angle_as_laid_between_film_shortest_in_plane_bond_and_face_shortest_repeat_degrees": 0.0, "k_mesh": [3, 3, 1], "structure_relaxed_by_PET_MAD": {"cell_angstrom": [[-4.746, 8.22, 0.0], [-7.91, -8.22, 0.0], [0.0, 0.0, 31.748]], "elements": ["B", "B", "B", "B", "B", "B", "B", "B", "B", "B", "B", "B", "B", "B", "B", "B", "B", "B", "B", "B", "B", "B", "B", "B", "Zr", "Zr", "Zr", "Zr", "Zr", "Zr", "Zr", "Zr", "Zr", "Zr", "Zr", "Zr", "B", "B", "B", "B", "B", "B", "B", "B", "B", "B", "B", "B", "B", "B", "B", "B", "B", "B", "B", "B", "B", "B", "B", "B", "Zr", "Zr", "Zr", "Zr", "Zr", "Zr", "Zr", "Zr", "Zr", "Zr", "Zr", "Zr", "B", "B", "B", "B", "B", "B", "B", "B", "B", "B", "B", "B", "B", "B", "B", "B", "B", "B", "B", "B", "B", "B", "B", "B", "Zr", "Zr", "Zr", "Zr", "Zr", "Zr", "Zr", "Zr", "Zr", "Zr", "Zr", "Zr", "Sr", "Sr", "Sr", "Sr", "Sr", "Sr", "Sr", "Sr", "Sr", "Sr", "Sr", "Sr", "Sr", "Sr", "Sr", "Sr", "Sr", "Sr", "Sr", "Sr", "Sr", "Sr", "Sr", "Sr"], "positions_angstrom": [[-9.484, -1.834, 14.264], [-7.936, 0.935, 14.275], [-6.331, 3.68, 14.294], [-7.9, -4.571, 14.101], [-6.338, -1.852, 14.234], [-4.75, 0.913, 14.39], [-3.126, 3.663, 14.201], [-11.057, 0.932, 14.2], [-4.777, -4.554, 14.179], [-3.164, -1.851, 14.223], [-1.552, 0.918, 14.352], [-4.73, 6.38, 14.235], [-7.937, -0.928, 14.171], [-6.345, 1.845, 14.387], [-4.736, 4.595, 14.204], [-6.331, -3.652, 14.229], [-4.768, -0.931, 14.289], [-3.145, 1.823, 14.326], [-9.485, -3.653, 14.217], [-9.507, 1.827, 14.252], [-7.913, 4.594, 14.209], [-1.548, -0.924, 14.281], [-7.886, -6.392, 14.267], [-11.045, -0.926, 14.15], [-9.485, 0.006, 12.512], [-7.905, 2.75, 12.54], [-6.325, 5.485, 12.517], [-7.91, -2.739, 12.498], [-6.329, 0.012, 12.563], [-4.745, 2.734, 12.573], [-3.158, 5.474, 12.507], [-6.325, -5.48, 12.492], [-4.746, -2.73, 12.511], [-3.165, 0.0, 12.572], [-1.583, 2.724, 12.523], [-4.742, 8.219, 12.531], [-9.49, -1.824, 10.728], [-7.903, 0.917, 10.737], [-6.323, 3.652, 10.741], [-7.911, -4.568, 10.718], [-6.327, -1.816, 10.733], [-4.744, 0.914, 10.75], [-3.167, 3.647, 10.735], [-11.073, 0.91, 10.726], [-4.739, -4.564, 10.726], [-3.162, -1.818, 10.737], [-1.584, 0.908, 10.74], [-4.744, 6.395, 10.733], [-7.904, -0.908, 10.728], [-6.324, 1.828, 10.747], [-4.744, 4.559, 10.736], [-6.327, -3.652, 10.726], [-4.744, -0.905, 10.743], [-3.168, 1.822, 10.744], [-9.491, -3.66, 10.728], [-9.485, 1.829, 10.73], [-7.908, 4.567, 10.734], [-1.584, -0.911, 10.738], [-7.911, -6.397, 10.73], [-11.074, -0.913, 10.724], [-9.492, -0.0, 8.962], [-7.91, 2.74, 8.962], [-6.328, 5.48, 8.962], [-7.91, -2.74, 8.962], [-6.328, -0.0, 8.962], [-4.746, 2.74, 8.962], [-3.164, 5.48, 8.962], [-6.328, -5.48, 8.962], [-4.746, -2.74, 8.962], [-3.164, -0.0, 8.962], [-1.582, 2.74, 8.962], [0.0, 0.0, 8.962], [-9.492, -1.826, 7.189], [-7.91, 0.914, 7.189], [-6.328, 3.654, 7.189], [-7.91, -4.566, 7.189], [-6.328, -1.826, 7.189], [-4.746, 0.914, 7.189], [-3.164, 3.654, 7.189], [-11.074, 0.914, 7.189], [-4.746, -4.566, 7.189], [-3.164, -1.826, 7.189], [-1.582, 0.914, 7.189], [-4.746, 6.394, 7.189], [-7.911, -0.914, 7.189], [-6.329, 1.826, 7.189], [-4.747, 4.566, 7.189], [-6.329, -3.654, 7.189], [-4.747, -0.914, 7.189], [-3.165, 1.826, 7.189], [-9.493, -3.654, 7.189], [-9.493, 1.826, 7.189], [-7.911, 4.566, 7.189], [-1.583, -0.914, 7.189], [-7.911, -6.394, 7.189], [-11.074, -0.914, 7.189], [-9.492, -0.0, 5.5], [-7.91, 2.74, 5.5], [-6.328, 5.48, 5.5], [-7.91, -2.74, 5.5], [-6.328, -0.0, 5.5], [-4.746, 2.74, 5.5], [-3.164, 5.48, 5.5], [-6.328, -5.48, 5.5], [-4.746, -2.74, 5.5], [-3.164, -0.0, 5.5], [-1.582, 2.74, 5.5], [-0.0, -0.0, 5.5], [-6.858, -0.342, 16.482], [-12.655, 3.814, 16.621], [-12.11, -0.216, 16.433], [-12.326, -5.003, 16.488], [-15.81, -0.388, 16.482], [-8.287, 3.166, 16.463], [-5.887, 1.527, 20.151], [-10.303, 5.652, 20.029], [-10.128, 1.581, 20.016], [-9.822, -2.493, 19.952], [-14.337, 1.587, 20.065], [-14.035, -2.583, 20.01], [-7.848, -0.495, 23.215], [-12.331, 3.615, 23.215], [-12.067, -0.495, 23.215], [-11.803, -4.605, 23.215], [-16.286, -0.495, 23.215], [-8.112, 3.615, 23.215], [-5.871, 1.56, 26.248], [-10.353, 5.67, 26.248], [-10.09, 1.56, 26.248], [-9.826, -2.55, 26.248], [-14.308, 1.56, 26.248], [-14.044, -2.55, 26.248]]}, "structure_relaxed_by_DFT": {"cell_angstrom": [[-4.746, 8.22, 0.0], [-7.91, -8.22, 0.0], [0.0, 0.0, 31.748]], "elements": ["B", "B", "B", "B", "B", "B", "B", "B", "B", "B", "B", "B", "B", "B", "B", "B", "B", "B", "B", "B", "B", "B", "B", "B", "Zr", "Zr", "Zr", "Zr", "Zr", "Zr", "Zr", "Zr", "Zr", "Zr", "Zr", "Zr", "B", "B", "B", "B", "B", "B", "B", "B", "B", "B", "B", "B", "B", "B", "B", "B", "B", "B", "B", "B", "B", "B", "B", "B", "Zr", "Zr", "Zr", "Zr", "Zr", "Zr", "Zr", "Zr", "Zr", "Zr", "Zr", "Zr", "B", "B", "B", "B", "B", "B", "B", "B", "B", "B", "B", "B", "B", "B", "B", "B", "B", "B", "B", "B", "B", "B", "B", "B", "Zr", "Zr", "Zr", "Zr", "Zr", "Zr", "Zr", "Zr", "Zr", "Zr", "Zr", "Zr", "Sr", "Sr", "Sr", "Sr", "Sr", "Sr", "Sr", "Sr", "Sr", "Sr", "Sr", "Sr", "Sr", "Sr", "Sr", "Sr", "Sr", "Sr", "Sr", "Sr", "Sr", "Sr", "Sr", "Sr"], "positions_angstrom": [[-9.491, -1.838, 14.252], [-7.934, 0.936, 14.246], [-6.339, 3.671, 14.263], [-7.897, -4.581, 14.08], [-6.338, -1.854, 14.231], [-4.754, 0.916, 14.348], [-3.136, 3.664, 14.201], [-11.064, 0.925, 14.179], [-4.772, -4.559, 14.15], [-3.167, -1.848, 14.216], [-1.555, 0.911, 14.305], [-4.732, 6.385, 14.228], [-7.934, -0.933, 14.172], [-6.346, 1.844, 14.344], [-4.74, 4.59, 14.183], [-6.331, -3.663, 14.225], [-4.764, -0.93, 14.273], [-3.15, 1.826, 14.301], [-9.495, -3.65, 14.194], [-9.501, 1.83, 14.225], [-7.913, 4.586, 14.187], [-1.551, -0.923, 14.253], [-7.891, -6.395, 14.245], [-11.054, -0.928, 14.143], [-9.485, 0.003, 12.513], [-7.904, 2.743, 12.524], [-6.326, 5.483, 12.516], [-7.91, -2.741, 12.504], [-6.327, 0.009, 12.555], [-4.748, 2.732, 12.557], [-3.162, 5.473, 12.501], [-6.324, -5.486, 12.489], [-4.749, -2.73, 12.511], [-3.169, 0.002, 12.561], [-1.587, 2.724, 12.522], [-4.746, 8.22, 12.519], [-9.491, -1.826, 10.738], [-7.904, 0.913, 10.74], [-6.325, 3.651, 10.744], [-7.913, -4.57, 10.726], [-6.327, -1.819, 10.741], [-4.746, 0.913, 10.751], [-3.168, 3.646, 10.743], [-11.073, 0.908, 10.732], [-4.741, -4.565, 10.731], [-3.164, -1.821, 10.744], [-1.588, 0.909, 10.743], [-4.747, 6.393, 10.74], [-7.904, -0.908, 10.735], [-6.324, 1.826, 10.748], [-4.747, 4.561, 10.74], [-6.327, -3.652, 10.736], [-4.745, -0.906, 10.747], [-3.168, 1.822, 10.747], [-9.491, -3.66, 10.736], [-9.486, 1.827, 10.736], [-7.908, 4.568, 10.74], [-1.586, -0.91, 10.741], [-7.913, -6.396, 10.736], [-11.074, -0.913, 10.73], [-9.492, 0.0, 8.962], [-7.91, 2.74, 8.962], [-6.328, 5.48, 8.962], [-7.91, -2.74, 8.962], [-6.328, 0.0, 8.962], [-4.746, 2.74, 8.962], [-3.164, 5.48, 8.962], [-6.328, -5.48, 8.962], [-4.746, -2.74, 8.962], [-3.164, 0.0, 8.962], [-1.582, 2.74, 8.962], [0.0, 0.0, 8.962], [-9.492, -1.826, 7.189], [-7.91, 0.914, 7.189], [-6.328, 3.654, 7.189], [-7.91, -4.566, 7.189], [-6.328, -1.826, 7.189], [-4.746, 0.914, 7.189], [-3.164, 3.654, 7.189], [-11.074, 0.914, 7.189], [-4.746, -4.566, 7.189], [-3.164, -1.826, 7.189], [-1.582, 0.914, 7.189], [-4.746, 6.394, 7.189], [-7.911, -0.914, 7.189], [-6.329, 1.826, 7.189], [-4.747, 4.566, 7.189], [-6.329, -3.654, 7.189], [-4.747, -0.914, 7.189], [-3.165, 1.826, 7.189], [-9.493, -3.654, 7.189], [-9.493, 1.826, 7.189], [-7.911, 4.566, 7.189], [-1.583, -0.914, 7.189], [-7.911, -6.394, 7.189], [-11.074, -0.914, 7.189], [-9.492, 0.0, 5.5], [-7.91, 2.74, 5.5], [-6.328, 5.48, 5.5], [-7.91, -2.74, 5.5], [-6.328, 0.0, 5.5], [-4.746, 2.74, 5.5], [-3.164, 5.48, 5.5], [-6.328, -5.48, 5.5], [-4.746, -2.74, 5.5], [-3.164, 0.0, 5.5], [-1.582, 2.74, 5.5], [-0.0, 0.0, 5.5], [-6.858, -0.309, 16.516], [-12.883, 3.929, 16.601], [-12.008, -0.205, 16.506], [-12.386, -4.935, 16.531], [-15.766, -0.333, 16.502], [-8.372, 3.229, 16.512], [-5.895, 1.567, 20.166], [-10.318, 5.683, 20.048], [-10.127, 1.597, 20.096], [-9.832, -2.48, 20.06], [-14.344, 1.601, 20.086], [-14.037, -2.544, 20.039], [-7.85, -0.48, 23.27], [-12.332, 3.63, 23.27], [-12.068, -0.48, 23.27], [-11.805, -4.59, 23.27], [-16.287, -0.48, 23.27], [-8.114, 3.63, 23.27], [-5.872, 1.575, 26.303], [-10.355, 5.685, 26.303], [-10.091, 1.575, 26.303], [-9.827, -2.535, 26.303], [-14.31, 1.575, 26.303], [-14.046, -2.535, 26.303]]}, "work_of_adhesion_is_capped": "The calculated work to part is larger than the metal's own work of cohesion, so the work of adhesion is the latter. The work to part is the interface's, and a margin of under about 0.1 J/m² doesn't settle which would break first.", "notes_on_the_results": {"warnings": ["The first layer's atoms have moved sideways against one another by 0.6 Å in rms, so that layer has turned or rearranged under the rest of the film, and the results are for that structure. In PET-MAD this placing takes 2.45 J/m² to part, against a median of 2.44 for all 16."]}, "run_times": ["search of a film's placings with PET-MAD (132 atoms): 176 s on 16 vCPUs (AMD EPYC).", "r²SCAN+rVV10 relaxation of a slab, 5 runs (24 to 132 atoms): 34 to 265 s each on 16 vCPUs (AMD EPYC)."]}